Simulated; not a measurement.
{"formula": "CsKMnI4", "space_group": "P2_1/m", "property": "electric field gradients and quadrupole couplings", "method": {"name": "r²SCAN+U+rVV10 (U = 1.7 eV on Mn)", "program": "dft", "known_error": "In our tests on 74 crystals, none a known magnet or with a U, 83 quadrupole couplings lay typically 10% from the measured ones, but small ones can be far off, and in four salts with nearly degenerate d orbitals Fe's Mössbauer splittings were mostly 1.6 to 3 times too large."}, "notes": ["The gradients are for atoms at rest. Vzz is the tensor's principal value of largest size. A coupling is the size of eQVzz/h, for the isotope's tabulated quadrupole moment Q (Stone, IAEA, INDC(NDS)-0833, 2021). A site's number counts its element's sites in the structure's order.", "Spin–orbit coupling is left out, which can move the gradients at and beside I. In our tests it moved some heavy elements' by next to nothing, and Bi's in Bi₂Se₃ by over half.", "The gradients are those of the magnetic state, whose order, uneven filling of the orbitals or slight distortion can give a site a gradient or an asymmetry that the structure's symmetry forbids. Where it makes a site's atoms differ, the largest is given. An NQR line leaves out the hyperfine field of that order, which would split it.", "The remaining notes are on the crystal's structure and ground state.", "In our tests on five chlorides and bromides, the gap in r²SCAN with a U was up to 1.5 eV too narrow.", "With spin–orbit coupling a gap in r²SCAN+U+rVV10 is usually too narrow, so it needn't be nearer the real one than the gap without.", "r²SCAN+U+rVV10 can choose the wrong magnetic order, or give one to a crystal that really has none."], "caution": "The crystal's structure or ground state is in some doubt; see the notes after the results.", "structure": {"cell": {"a": 7.731, "b": 8.147, "c": 10.423, "beta": 109.5}, "sites": [["Cs", "2e", 0.2424, 0.25, 0.4327], ["K", "2e", 0.2784, 0.25, 0.9488], ["Mn", "2e", 0.7095, 0.25, 0.809], ["I", "2e", 0.8989, 0.25, 0.6325], ["I", "2e", 0.9136, 0.25, 0.075], ["I", "4f", 0.4756, 0.5087, 0.7577]], "relaxed_in": "r²SCAN+U+rVV10 (U = 1.7 eV on Mn)", "starting_structure": "a calculated one from the Alexandria database"}, "values": {"sites": {"Cs": {"Vzz_1e21_V_per_m2": -3.07, "asymmetry": 0.58, "isotope": "133Cs", "quadrupole_coupling_size_MHz": 0.254, "highest_NQR_line_MHz": 0.053}, "K": {"Vzz_1e21_V_per_m2": -0.78, "asymmetry": 0.7, "isotope": "39K", "quadrupole_coupling_size_MHz": 1.14, "highest_NQR_line_MHz": 0.612}, "Mn": {"Vzz_1e21_V_per_m2": 0.67, "asymmetry": 0.4, "isotope": "55Mn", "quadrupole_coupling_size_MHz": 5.32, "highest_NQR_line_MHz": 1.55}, "I1": {"Vzz_1e21_V_per_m2": 21.6, "asymmetry": 0.04, "Vzz_axis": "towards a neighbouring Mn", "isotope": "127I", "quadrupole_coupling_size_MHz": 359, "highest_NQR_line_MHz": 108}, "I2": {"Vzz_1e21_V_per_m2": 22.4, "asymmetry": 0.05, "Vzz_axis": "towards a neighbouring Mn", "isotope": "127I", "quadrupole_coupling_size_MHz": 373, "highest_NQR_line_MHz": 112}, "I3": {"Vzz_1e21_V_per_m2": 17.0, "asymmetry": 0.19, "Vzz_axis": "towards a neighbouring Mn", "isotope": "127I", "quadrupole_coupling_size_MHz": 283, "highest_NQR_line_MHz": 84.3}}}, "ground_state": {"method": "r²SCAN+U+rVV10", "program": "dft", "energy_above_hull_meV_per_atom": 20, "magnetic_order": "antiferromagnetic"}, "notes_on_the_results": {"notes": ["By Löwdin's projections, I1's p orbital along the axis of Vzz holds 1.75 electrons, and the two across it 1.89 each on average; I2's p orbital along the axis of Vzz holds 1.75 electrons, and the two across it 1.92 each on average; I3's p orbital along the axis of Vzz holds 1.78 electrons, and the two across it 1.87 each on average. These counts move charge from anions to cations, so they compare only between sites with like neighbours, and to about 0.03 electron. In our tests an imbalance of under 0.2 electron followed the gradient poorly.", "The remaining notes are on the crystal's structure and ground state.", "The ground state's band edges weren't searched for again with spin–orbit coupling, so its gap with that may be too wide."]}, "run_times": {"this_property": ["r²SCAN+U+rVV10 single point with electric field gradients (28 atoms, 36 k-points, spin-polarised): 2.8 min on 16 vCPUs (Intel Xeon).", "r²SCAN+U+rVV10 single point (28 atoms, 36 k-points, spin-polarised): 4.5 min on 16 vCPUs (Intel Xeon).", "Together these used 2.0 vCPU-hours."]}}